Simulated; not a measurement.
{"formula": "Cr2Rh3Pt4", "space_group": "C2/m", "property": "magnetic ground state among collinear orders", "method": {"name": "r²SCAN", "program": "dft", "known_error": "On metals of V to Ni other than oxides and halides in our tests, it told rightly whether a magnet has a net moment or is an antiferromagnet in 82 of 96, made strong magnets' net moments 14% too large on average, and gave moments to 13 of 22 that have no magnetic order. Its competing phases and elements may have used any of our builds. Put on one zero, their energies agreed within 0.13 meV per atom in nine of ten, but about one magnetic run in fifty ended in another state."}, "notes": ["The moments are spins alone, and a site's is that within a sphere whose radius is about 0.4 of its atom's shortest bond.", "A label such as Rh1 counts that element's sites, in the structure's order.", "The values with spin–orbit coupling rest on a further run, with no atom moved and the spins started along c. All the others leave it out.", "r²SCAN puts the magnetic metals Cr, Fe and Co too low in energy beside many of their compounds, so one that has been made can seem unstable, most of all where that element is among its competing phases.", "Plain r²SCAN's moments in the antiferromagnetic metals that we tested were about right where the measured ones are large, but 1 to 2 μB too high where those are about 2 μB or less. Plain r²SCAN also gives moments, small or large, to many metals that have no magnetic order."], "caution": "Some of these results are doubtful; see the notes after them.", "structure": {"cell": {"a": 8.637, "b": 3.859, "c": 8.169, "beta": 108.57}, "sites": [["Cr", "4i", 0.3336, 0, 0.7755], ["Rh", "2a", 0, 0, 0], ["Rh", "4i", 0.3327, 0, 0.4524], ["Pt", "4i", 0.003, 0, 0.6701], ["Pt", "4i", 0.3324, 0, 0.1096]], "relaxed_in": "r²SCAN", "starting_structure": "a calculated one from the Alexandria database"}, "values": {"magnetic_order": "antiferromagnetic", "kind_of_order_is_decided_in_this_method": true, "net_moment_μB_per_formula_unit": 0.0, "site_moments_μB": {"Cr": [2.9, -2.9], "Rh1": [0.13, -0.13], "Rh2": [0.05, -0.05]}, "with_spin_orbit": {"sizes_of_spin_moments_μB": {"Cr": 2.9}}, "without_it_on_the_same_k_points": {"sizes_of_spin_moments_μB": {"Cr": 2.9}}, "list_of_orders": [{"order": "the ground state's order (spins opposed in none of the Cr–Cr pairs at 3.87 Å, all at 4.72 Å, all at 4.73 Å and none at 6.08 Å)", "energy_meV_per_magnetic_atom": -70}, {"order": "spins opposed in all of the Cr–Cr pairs at 3.87 Å, half at 4.72 Å, half at 4.73 Å and all at 6.08 Å", "energy_meV_per_magnetic_atom": -30}, {"order": "spins opposed in none of the Cr–Cr pairs at 3.87 Å, none at 4.72 Å, all at 4.73 Å and all at 6.08 Å", "energy_meV_per_magnetic_atom": -28}, {"order": "spins opposed in all of the Cr–Cr pairs at 3.87 Å, half at 4.72 Å, half at 4.73 Å and none at 6.08 Å", "energy_meV_per_magnetic_atom": -13.0}, {"order": "parallel spins on Cr with Rh1 and Rh2 opposed", "energy_meV_per_magnetic_atom": 0}]}, "ground_state": {"method": "r²SCAN", "program": "dft", "energy_above_hull_meV_per_atom": 47}, "notes_on_the_results": {"notes": ["By their coarse meshes of k-points, the list's energies can be several meV off.", "Spins are parallel out to 3.86 Å, and opposed in all of the Cr–Cr pairs at 4.68 Å and in all at 4.73 Å. The spins form alternating (010) layers, 1.9 Å apart.", "This is the lowest state found from 14 collinear starts. The list's distances and energies, per Cr, are from rougher runs with fewer k-points, on the structure relaxed from parallel spins. With the two compared states relaxed and with the full k-points, this state lies 75 meV per Cr below the state whose large Cr spins are parallel. The list leaves out further states, from −10.4 up."]}}